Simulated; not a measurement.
{"formula": "Ba5Bi2O2", "space_group": "C2/m", "property": "effective masses", "method": {"name": "r²SCAN+rVV10 without spin–orbit coupling or phonons, as the bare bands' conductivity masses, averaged over each edge's carriers at 300 K", "program": "The DFT code and BoltzTraP2 26.3.1", "known_error": "Without spin–orbit coupling, masses in compounds of Tl, Pb, Bi, Po or At can be far off, and in our tests on two lead chalcogenides were about four times the measured ones or more."}, "notes": ["A carrier's mass is the harmonic mean over directions.", "The distance to the next band is the least at one k-point, among the states within 0.1 eV of the edge.", "Spin–orbit coupling on its heavy atoms can change the masses markedly.", "Coordinates of k are in the reciprocal axes of the conventional cell.", "The remaining notes are on the crystal's structure and ground state.", "Without spin–orbit coupling, the gap in r²SCAN+rVV10 of a compound of Pb, Bi or Po can be far wider than the real one, as it is in PbTe and Bi₂Te₃.", "With spin–orbit coupling a gap in r²SCAN+rVV10 is usually too narrow, so it needn't be nearer the real one than the gap without."], "caution": "The crystal's structure or ground state is in some doubt; see the notes after the results.", "structure": {"cell": {"a": 14.108, "b": 5.568, "c": 8.103, "beta": 104.75}, "sites": [["Ba", "2a", 0, 0, 0], ["Ba", "4i", 0.1435, 0, 0.576], ["Ba", "4i", 0.3258, 0, 0.104], ["Bi", "4i", 0.4014, 0, 0.7024], ["O", "4i", 0.1611, 0, 0.8906]], "relaxed_in": "r²SCAN+rVV10", "starting_structure": "a calculated one from the Alexandria database"}, "values": {"electron_mass_mₑ": 0.95, "electron_masses_by_direction_mₑ": {"at 23° from [101]": 0.51, "at 8° from [10−1]": 1.0, "along b": 4.5}, "electron_density_of_states_mass_mₑ": 1.3, "effective_density_of_conduction_states_at_300_K_per_cm3": 3.9e+19, "conduction_bottom_at": "zone-boundary point k = (1, 0, 0)", "distance_to_the_next_conduction_band_eV": 0.19, "hole_mass_mₑ": 1.7, "hole_masses_by_direction_mₑ": {"at 5° from c": 0.72, "at 5° from the normal to the bc plane": 4.8, "along b": 5.8}, "hole_density_of_states_mass_mₑ": 3.8, "effective_density_of_valence_states_at_300_K_per_cm3": 1.9e+20, "valence_top_at": "near k = (0, 0.44, 0)", "distance_to_the_next_valence_band_eV": 0.13}, "ground_state": {"method": "r²SCAN+rVV10", "program": "dft", "energy_above_hull_meV_per_atom": 89, "magnetic_order": "none"}, "notes_on_the_results": {"notes": ["The remaining notes are on the crystal's structure and ground state.", "Another structure of this formula, one from Alexandria in space group P4/mmm, lies 47 meV per atom below the crystal."]}, "run_times": {"this_property": ["r²SCAN+rVV10 single point with band energies, 6 runs (9 atoms, 36 k-points): from 7 s (bands at 57 k-points) to 14 s (bands at 289 k-points) on 16 vCPUs (AMD EPYC), summing to 69 s.", "r²SCAN+rVV10 single point with band energies (9 atoms, 36 k-points, bands at 1 k-point): 9 s on 4 vCPUs (AMD EPYC).", "BoltzTraP2, band interpolation and Boltzmann transport (9 atoms, 4 bands, 642 irreducible k-points): 26 s on 4 vCPUs (AMD EPYC).", "Together these used 21 vCPU-minutes."]}}